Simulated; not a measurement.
{"formula": "C14H10O5", "space_group": "P-1", "property": "effective masses", "method": {"name": "r²SCAN+rVV10 without spin–orbit coupling or phonons, as the bare bands' conductivity masses, averaged over each edge's carriers at 300 K", "program": "The DFT code and BoltzTraP2 26.3.1"}, "notes": ["A carrier's mass is the harmonic mean over directions.", "The distance to the next band is the least at one k-point, among the states within 0.1 eV of the edge.", "Coordinates of k are in the reciprocal axes of the conventional cell.", "The remaining notes are on the crystal's structure and ground state.", "In a crystal of molecules, the gap in r²SCAN+rVV10 was typically 35 to 45% narrower than by G₀W₀ in our tests."], "caution": "Some of these results are doubtful; see the notes after them.", "values": {"electron_mass_mₑ": 4.2, "electron_masses_by_direction_mₑ": {"at 7° from the normal to the bc plane": 1.7, "at 8° from b": 11, "at 8° from the normal to the ab plane": 39}, "electron_density_of_states_mass_mₑ": 4.3, "effective_density_of_conduction_states_at_300_K_per_cm3": 2.2e+20, "conduction_bottom_at": "zone-boundary point k = (0.5, 0.5, 0)", "distance_to_the_next_conduction_band_eV": 0.06, "hole_mass_mₑ": 6.0, "hole_masses_by_direction_mₑ": {"at 28° from [01−1]": 2.6, "at 26° from [111]": 11, "at 27° from the normal to the bc plane": 37}, "hole_density_of_states_mass_mₑ": 7.8, "effective_density_of_valence_states_at_300_K_per_cm3": 5.4e+20, "valence_top_at": "zone-boundary point k = (0.5, 0, 0)", "distance_to_the_next_valence_band_eV": 0.04}, "structure": {"cell": {"a": 5.272, "b": 6.335, "c": 16.524, "alpha": 87.77, "beta": 83.07, "gamma": 79.78}, "sites": [["C", "2i", -0.0032, 0.2456, 0.0629], ["C", "2i", -0.0021, 0.0398, 0.1075], ["C", "2i", -0.0077, 0.6559, 0.1927], ["C", "2i", 0.159, 0.389, 0.2853], ["C", "2i", 0.2285, 0.1865, 0.8004], ["C", "2i", 0.2256, 0.9944, 0.843], ["C", "2i", 0.2178, 0.8786, 0.1005], ["C", "2i", 0.2065, 0.1684, 0.3007], ["C", "2i", 0.2162, 0.6858, 0.1429], ["C", "2i", 0.2733, 0.8765, 0.5607], ["C", "2i", 0.2822, 0.5264, 0.3244], ["C", "2i", 0.3882, 0.0866, 0.3526], ["C", "2i", 0.466, 0.4422, 0.3755], ["C", "2i", 0.4763, 0.7791, 0.6112], ["H", "2i", 0.0251, 0.8172, 0.4926], ["H", "2i", 0.1004, 0.0667, 0.2717], ["H", "2i", 0.205, 0.4097, 0.9904], ["H", "2i", 0.23, 0.6979, 0.3149], ["H", "2i", 0.399, 0.2177, 0.7619], ["H", "2i", 0.395, 0.8687, 0.8379], ["H", "2i", 0.3853, 0.5594, 0.1369], ["H", "2i", 0.3891, 0.903, 0.0607], ["H", "2i", 0.4309, 0.9164, 0.3662], ["H", "2i", 0.4344, 0.4529, 0.5945], ["O", "2i", 0.022, 0.5364, 0.7665], ["O", "2i", 0.1725, 0.7395, 0.5225], ["O", "2i", 0.2007, 0.6159, 0.9363], ["O", "2i", 0.2035, 0.0734, 0.5562], ["O", "2i", 0.2211, 0.2687, 0.0227]], "relaxed_in": "r²SCAN+rVV10", "starting_structure": "a measured one from the Crystallography Open Database"}, "ground_state": {"method": "r²SCAN+rVV10", "program": "dft", "energy_above_hull_meV_per_atom": 205, "magnetic_order": "none"}, "notes_on_the_results": {"notes": ["A check of the slopes at some points suggests that the interpolation makes the holes about 10% too heavy."], "on_the_method": {"known_error": "We have no test on crystals of molecules or on bands as narrow as its electrons' and holes', whose masses depend strongly on the functional, and whose real carriers often hop as small polarons."}}, "run_times": {"this_property": ["r²SCAN+rVV10 single point with band energies, 5 runs (58 atoms, 24 k-points): from 12 s (bands at 58 k-points) to 1.9 min (bands at 320 k-points) on 16 vCPUs, summing to 6.0 min.", "BoltzTraP2, band interpolation and Boltzmann transport (58 atoms, 6 bands, 535 irreducible k-points): 4 s on 4 vCPUs (Intel Xeon).", "Together these used 97 vCPU-minutes."]}}